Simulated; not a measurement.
{"formula": "CsLa2AgS4", "space_group": "Cmcm", "property": "electric field gradients and quadrupole couplings", "method": {"name": "r²SCAN+rVV10", "program": "dft", "known_error": "In our tests on 74 crystals, 83 quadrupole couplings of various elements lay typically 10% from the measured ones, and within 25% four times in five, though small ones can be far off."}, "notes": ["The gradients are for atoms at rest. Vzz is the tensor's principal value of largest size. A coupling is the size of eQVzz/h, for the isotope's tabulated quadrupole moment Q (Stone, IAEA, INDC(NDS)-0833, 2021). A site's number counts its element's sites in the structure's order.", "The remaining notes are on the crystal's structure and ground state.", "r²SCAN+rVV10 puts Cu's and Ag's filled d levels too high, so such a compound's gap is typically 0.6 to 1.1 eV too narrow, and can close."], "structure": {"cell": {"a": 4.27, "b": 14.439, "c": 14.581}, "sites": [["Cs", "4c", 0, 0.1108, 0.25], ["Ag", "4c", 0, 0.8351, 0.25], ["La", "8f", 0, 0.3674, 0.0621], ["S", "4a", 0, 0, 0], ["S", "4c", 0, 0.4293, 0.25], ["S", "8f", 0, 0.2589, 0.6032]], "relaxed_in": "r²SCAN+rVV10", "starting_structure": "a calculated one from the Alexandria database"}, "values": {"sites": {"Cs": {"Vzz_1e21_V_per_m2": -2.74, "asymmetry": 0.29, "isotope": "133Cs", "quadrupole_coupling_size_MHz": 0.227, "highest_NQR_line_MHz": 0.048}, "Ag": {"Vzz_1e21_V_per_m2": -3.92, "asymmetry": 0.0}, "La": {"Vzz_1e21_V_per_m2": 3.75, "asymmetry": 0.07, "Vzz_axis": "at 52° to its shortest bond (to S)", "isotope": "139La", "quadrupole_coupling_size_MHz": 18.7, "highest_NQR_line_MHz": 4.0}, "S1": {"Vzz_1e21_V_per_m2": 1.23, "asymmetry": 0.09, "isotope": "33S", "quadrupole_coupling_size_MHz": 2.07, "highest_NQR_line_MHz": 1.04}, "S2": {"Vzz_1e21_V_per_m2": 5.46, "asymmetry": 0.74, "isotope": "33S", "quadrupole_coupling_size_MHz": 9.17, "highest_NQR_line_MHz": 4.98}, "S3": {"Vzz_1e21_V_per_m2": 3.99, "asymmetry": 0.24, "isotope": "33S", "quadrupole_coupling_size_MHz": 6.69, "highest_NQR_line_MHz": 3.38}}}, "ground_state": {"method": "r²SCAN+rVV10", "program": "dft", "energy_above_hull_meV_per_atom": 0, "magnetic_order": "none"}, "notes_on_the_results": {"notes": ["Among the atoms of La, Vzz lies along 2 different directions."]}, "run_times": {"this_property": ["r²SCAN+rVV10 single point with electric field gradients (16 atoms, 96 k-points): 20 s on 16 vCPUs (Intel Xeon)."]}}